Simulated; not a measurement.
{"formula": "TiTa3O6", "space_group": "R-3", "property": "refractive index and optical absorption", "method": {"name": "r²SCAN+U by independent particles, moved to HSE06's gap, without excitons, local fields, phonons or spin–orbit coupling", "program": "dft", "known_error": "In our tests on 54 crystals with direct gaps over 1.2 eV, it missed the refractive index measured below the gap by 3% on average, while Abbe numbers were about a quarter too high, and absorption near the edge was often only half the measured."}, "notes": ["The onsets share the error of HSE06's gap. In our tests on 150 semiconductors to which it gave 1 to 4 eV, HSE06 missed the measured gap by 0.3 eV on average, and was up to about 1 eV too narrow in ionic ones.", "Coordinates of k are in the reciprocal axes of the conventional cell.", "The remaining notes are on the crystal's structure and ground state.", "In our tests on oxides, the gap in r²SCAN with a U missed measured ones by 0.5 eV on average, and was about as often too wide as too narrow."], "values": {"refractive_index_at_long_wavelengths": 3.02, "electronic_permittivity": 9.12, "refractive_index_at_589_nm": 3.1, "refractive_index_at_589_nm_by_polarisation": {"across c": 3.22, "along c": 2.9}, "birefringence_at_long_wavelengths": 0.243, "birefringence_at_589_nm": 0.323, "abbe_number": null, "onset_of_direct_absorption_at_1_per_μm_eV": 1.36, "onset_above_band_gap_eV": 0.1, "onset_of_direct_absorption_at_10_per_μm_eV": 1.73, "direct_absorption_at_589_nm_per_μm": 25, "efficiency_of_an_ideal_solar_cell_0.5_μm_thick_by_direct_absorption_percent": 30.4}, "structure": {"cell": {"a": 7.911, "c": 14.429}, "sites": [["Ti", "6c", 0, 0, 0.2255], ["Ta", "18f", 0.0223, 0.2162, 0.4226], ["O", "18f", 0.0271, 0.2079, 0.6737], ["O", "18f", 0.0752, 0.2376, 0.1657]], "relaxed_in": "r²SCAN+U (U = 1.4 eV on Ti)", "starting_structure": "a guess, made by putting other elements into another crystal's structure, and relaxing or resizing it with learned potentials"}, "ground_state": {"method": "r²SCAN+U", "program": "dft", "energy_above_hull_meV_per_atom": 10, "magnetic_order": "none"}, "notes_on_the_results": {"notes": ["Every transition is moved up by 0.51 eV, which makes the least direct gap 1.36 eV, as in HSE06. The band gap in HSE06 is 1.27 eV, and without phonons nothing is absorbed between the two.", "The transition across r²SCAN+U's least direct gap, at the zone-boundary point k = (0, 0, 1.5), is weak: its Kane energy 2|p|²/m is 0.12 eV, as a mean over polarisations (0.00 across c and 0.36 along c). The first transition at that point whose mean Kane energy is 1 eV or more lies 1.89 eV higher.", "The polarisations' onsets lie close together: their spread, from where one reaches 1 per μm to where all do, is 0.03 eV.", "Up to 8 eV, the mean ε₂, smoothed, has peaks of 9.5 at 2.5 eV, 8.9 at 4.0 eV and 9.4 at 6.1 eV.", "Light of 589 nm lies above the direct gap, so the index there is the real part of a complex one, which we haven't tested and which can change fast with the wavelength. The mean index doesn't rise from 656 nm to 486, where it is 3.60 and 2.54, so it has no Abbe number.", "Sunlight (AM1.5G) offers 36.8 mA/cm² above the band gap of 1.27 eV, of which a film 500 nm thick on a mirror, with no reflection at its front, absorbs 34.1 by direct transitions. With only the radiative loss of a perfect absorber with that gap, a film's efficiency would be 30.4%."]}, "run_times": {"this_property": ["HSE06 single point (20 atoms, 4×4×4 k-mesh): 24 s on 16 vCPUs (AMD EPYC).", "r²SCAN+U single point with independent-particle optics, 2 runs (20 atoms, 162 k-points): 14 s (1 k-point for the optics, 66 empty bands) and 3.9 min (98 empty bands) on 16 vCPUs (AMD EPYC).", "Together these used 73 vCPU-minutes."]}}